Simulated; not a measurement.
{"formula": "Zr2RuPdBi2", "space_group": "I-42d", "property": "refractive index and optical absorption", "method": {"name": "r²SCAN by independent particles, moved to HSE06's gap, without excitons, local fields, phonons or spin–orbit coupling", "program": "dft", "known_error": "In our tests on 54 crystals with direct gaps over 1.2 eV, it missed the refractive index measured below the gap by 3% on average, while Abbe numbers were about a quarter too high, and absorption near the edge was often only half the measured."}, "notes": ["If p, d or f levels of Bi form a band edge, spin–orbit coupling mixes them, which can brighten a weak or forbidden transition, though not one that parity forbids.", "The onsets share the error of HSE06's gap. In our tests on 13 compounds of Ru, Rh or Os without moments, to which it gave under 2.3 eV, HSE06's gap was always wider than the measured one, by 0.35 eV on average."], "caution": "Some of these results are doubtful; see the notes after them.", "values": {"refractive_index_at_long_wavelengths": 4.27, "electronic_permittivity": 18.3, "refractive_index_at_589_nm": 5.82, "refractive_index_at_589_nm_by_polarisation": {"across c": 5.8, "along c": 5.86}, "birefringence_at_long_wavelengths": 0.027, "birefringence_at_589_nm": 0.062, "abbe_number": null, "onset_of_direct_absorption_at_1_per_μm_eV": 1.47, "onset_above_band_gap_eV": 0.48, "onset_of_direct_absorption_at_10_per_μm_eV": 1.74, "direct_absorption_at_589_nm_per_μm": 33, "efficiency_of_an_ideal_solar_cell_0.5_μm_thick_by_direct_absorption_percent": 19.8}, "structure": {"cell": {"a": 6.45, "c": 12.856}, "sites": [["Zr", "8d", 0.2405, 0.25, 0.125], ["Ru", "4a", 0, 0, 0], ["Pd", "4b", 0, 0, 0.5], ["Bi", "8d", 0.7521, 0.25, 0.125]], "relaxed_in": "r²SCAN", "starting_structure": "a calculated one from the Open Quantum Materials Database"}, "ground_state": {"method": "r²SCAN", "program": "dft", "energy_above_hull_meV_per_atom": 0, "magnetic_order": "none"}, "notes_on_the_results": {"notes": ["Every transition is moved up by 0.20 eV, which makes the least direct gap 1.28 eV, as in HSE06. The band gap in HSE06 is 0.99 eV, and without phonons nothing is absorbed between the two.", "The transition across r²SCAN's least direct gap, at Γ, is forbidden or nearly so: its Kane energy 2|p|²/m is under 0.01 eV. The first transition at that point whose mean Kane energy is 1 eV or more lies 0.21 eV higher.", "Up to 8 eV, the mean ε₂, smoothed, has a peak of 28 at 2.5 eV.", "Light of 589 nm lies above the direct gap, so the index there is the real part of a complex one, which we haven't tested and which can change fast with the wavelength. The mean index doesn't rise from 656 nm to 486, where it is 5.63 and 4.91, so it has no Abbe number.", "Sunlight (AM1.5G) offers 49.0 mA/cm² above the band gap of 0.99 eV, of which a film 500 nm thick on a mirror, with no reflection at its front, absorbs 31.4 by direct transitions. With only the radiative loss of a perfect absorber with that gap, a film's efficiency would be 19.8%.", "Spin–orbit coupling, which is left out, narrows the least direct gap by 0.10 eV, and may move the onsets by as much.", "The remaining notes are on the crystal's structure and ground state.", "Spin–orbit coupling narrows the gap in r²SCAN little, if at all. In our tests on such compounds of Pb, Bi or Po, that gap was typically 20 to 30% narrower than HSE06's, which may itself be too wide."]}, "run_times": {"this_property": ["HSE06 single point with band energies (12 atoms, 75 k-points, bands at 6 k-points): 2.6 min on 16 vCPUs (AMD EPYC).", "r²SCAN single point with independent-particle optics, 2 runs (12 atoms, 147 k-points): 40 s (1 k-point for the optics, 58 empty bands) and 14 min (91 empty bands) on 4 vCPUs (AMD EPYC).", "Together these used 99 vCPU-minutes."]}}